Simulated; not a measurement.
{"formula": "RbAgSe4", "space_group": "P2_12_12_1", "property": "point defect", "of": {"defect": "Cl on Se's site", "site": ["Se", "4a", 0.1917, 0.8617, 0.1034]}, "method": {"name": "DD-RSH-CAM supercell at one k-point, with the atoms held where r²SCAN+rVV10 left them after a search in PBEsol, and corrected for its size", "program": "VASP 6.6.1, with our DFT code for the band gap and the permittivities, and pydefect 0.10.1 for the correction", "known_error": "Seventeen donors' levels were 0.19 eV from measured ones on average, but the six deeper than 0.1 eV were 0.4 off and the worst 1.7."}, "notes": ["Charges from +1 to −1 were calculated, in a supercell of 48 atoms whose images lie 10.6 Å apart. There, at one mean-value k-point, away from Γ, VASP relaxed 13 defect structures with PBEsol, and then, with r²SCAN+rVV10, the best at each charge that the defect held. A relaxation stops, often at its first step in the second functional, once it is predicted to gain under 4 meV more in the first or 8 meV in the second, and that gain is counted. One that runs out of steps may have up to 50 meV left. The size correction (after Kumagai and Oba) uses a static permittivity of 8.6 to 9.8 by axis. Of three sites it is on the one that is lowest at a charge of +1, by 0.43 and 0.76 eV in PBEsol. Its other charges were started only there, and on another site its levels may differ. Of the four sites that Se has, only three were calculated.", "Only the nearest neighbours are listed, so longer bonds may be left out.", "The remaining notes are on the crystal's structure and ground state.", "r²SCAN+rVV10 puts Cu's and Ag's filled d levels too high, so such a compound's gap is typically 0.6 to 1.1 eV too narrow, and can close."], "caution": "Some of these results are doubtful; see the notes after them.", "values": {"host_band_gap_eV": 2.29, "stable_charges": [1, 0, -1], "transition_levels": [{"charges": "+1/0", "above_valence_band_eV": 0.65, "below_conduction_band_eV": 1.65}, {"charges": "0/-1", "above_valence_band_eV": 1.1, "below_conduction_band_eV": 1.2}]}, "structure": {"cell": {"a": 5.765, "b": 8.852, "c": 13.274}, "sites": [["Rb", "4a", 0.1654, 0.055, 0.3388], ["Ag", "4a", 0.0353, 0.1349, 0.0661], ["Se", "4a", 0.0873, 0.5799, 0.9227], ["Se", "4a", 0.1301, 0.6825, 0.6153], ["Se", "4a", 0.135, 0.3626, 0.8168], ["Se", "4a", 0.1917, 0.8617, 0.1034]], "relaxed_in": "r²SCAN+rVV10", "starting_structure": "a measured one from the Crystallography Open Database"}, "ground_state": {"method": "r²SCAN+rVV10", "program": "our DFT code", "energy_above_hull_meV_per_atom": 0, "magnetic_order": "none"}, "notes_on_the_results": {"notes": ["VASP then ran DD-RSH-CAM on three of the defect's structures and on the perfect cell, with the atoms held. Those are the states that were stable in r²SCAN or might become so, and the hybrid hasn't tested any other charge. The valence-band top is the perfect cell's highest level, moved by r²SCAN's step from its k-point to the true top, and the gap of 2.3 eV is DD-RSH-CAM's by our DFT code. DD-RSH-CAM's share of exact exchange falls from 100% at short range to 15% at long range, which is the inverse of the crystal's electronic permittivity, and is half way between at 0.4 Å.", "As the Fermi level rises through the gap, the defect's charge goes from +1 to 0, then −1. (+1/0) lies 0.65 eV above the valence-band top and 1.65 eV below the conduction-band bottom. (0/−1) lies 1.10 eV above the valence-band top and 1.20 eV below the conduction-band bottom.", "Counting from the valence-band top, the study from r²SCAN+rVV10's energies, in HSE06's gap of 1.9 eV, has (+1/0) at 0.62 eV; (0/−1) at 0.94 eV. That puts (+1/0) 1.33 eV and (0/−1) 1.01 eV below HSE06's conduction-band bottom.", "At a charge of +1, it has 1 Ag at 2.69 Å and 1 Se at 2.97 Å, where Se had 1 Se at 2.36 Å and 1 Ag at 2.63 Å. At a charge of 0, with one unpaired electron and 44% of the atoms' spin on one Se, it has 1 Ag at 2.69 Å and 2 Se at 3.17 Å, where Se had 1 Se at 2.36 Å and 1 Ag at 2.63 Å, and lies 0.3 Å off the site. At a charge of −1, it has 1 Ag at 2.66 Å, 2 Rb at 3.20 to 3.23 Å and 1 Se at 3.24 Å, where Se had 1 Se at 2.36 Å and 1 Ag at 2.63 Å, and lies 0.5 Å off the site, and one Ag atom has moved 0.8 Å off its site.", "At a charge of −1, DD-RSH-CAM leaves a force of 1.3 eV/Å, net of any in the perfect cell, on an atom, so that state might gain up to some tenths of an eV by relaxing.", "At a charge of 0 at least one starting structure didn't settle, or rearranged the whole cell, and is left out."]}, "run_times": {"this_property": ["Our DFT code, r²SCAN DFPT permittivity and Born charges with their ground state (24 atoms, 36 k-points, further k-points of its own for the field's response): 2.2 min on 16 vCPUs (AMD EPYC).", "Our DFT code, RPA@r²SCAN dielectric matrix at one q-point with its ground state (24 atoms, 2 k-points, 2,826 empty bands, 100 eV screening cutoff): 3.9 min on 16 vCPUs (AMD EPYC).", "Our DFT code, DD-RSH-CAM single point (24 atoms, 16 k-points): 4.1 min on 32 vCPUs (AMD EPYC).", "Our DFT code, DD-RSH-CAM's screened stand-in single point with band energies (24 atoms, 16 k-points, bands at 3 k-points): 5.9 min on 32 vCPUs (AMD EPYC).", "Our DFT code, r²SCAN single point (24 atoms, 16 k-points): 30 s on 4 vCPUs (AMD EPYC).", "Our DFT code, r²SCAN single point (24 atoms, 60 k-points): 22 s on 16 vCPUs (AMD EPYC).", "Our DFT code, r²SCAN single point with band energies, 2 runs (24 atoms, 16 k-points): 21 s (bands at 21 k-points) and 38 s (bands at 43 k-points) on 16 vCPUs (AMD EPYC).", "Our DFT code, r²SCAN single point with band energies, 2 runs (24 atoms): 36 s (16 k-points, bands at 6 k-points) and 49 s (32 k-points, bands at 4 k-points) on 4 vCPUs (AMD EPYC).", "Our DFT code, HSE06 single point with band energies (24 atoms, 16 k-points, bands at 3 k-points): 4.8 min on 32 vCPUs (AMD EPYC).", "Our DFT code, r²SCAN DFPT Γ-point phonons, permittivity and Born charges with their ground state (24 atoms, 36 k-points, further k-points of its own for the field's response): 6.9 min on 16 vCPUs (AMD EPYC).", "pydefect, finite-size charge corrections, 14 runs: 2 s each on 4 vCPUs, summing to 28 s.", "Its runs, timed or not, include those on the perfect crystal, and the semilocal search for the defect's structures."]}}